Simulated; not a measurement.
{"formula": "Ca4Ru6O19", "space_group": "I23", "property": "relaxed structure and formation energy", "method": {"name": "r²SCAN", "program": "dft", "known_error": "On oxides and halides in our tests, it missed measured formation enthalpies by 0.07 eV per atom and volumes by 1% on average. Its competing phases and elements may have used any of our builds. Put on one zero, their energies agreed within 0.13 meV per atom in nine of ten, but about one magnetic run in fifty ended in another state."}, "notes": ["A learned potential took the relaxation's first steps, and DFT finished it. No distortion of lower symmetry was looked for, except any that an order of spins or orbitals brings, so the crystal may be unstable against one.", "The hull is built from a list of measured and predicted phases of these elements, in the same method. Most of those were relaxed by a learned potential and then loosely by DFT, which in a few left the potential's cell as it was.", "In our tests the cohesive energies of 22 transition metals missed by 0.4 eV per atom on average, and a compound carries its elements' errors in proportion.", "A label such as O1 counts that element's sites, in the structure's order.", "The formation energy is relative to fcc Ca, hcp Ru and O₂ molecules.", "Our list of phases has no other structure of this formula, so none was compared.", "Its gap is called direct or indirect in the zone of the magnetic cell, which is twice as large as the crystal's primitive cell and folds its bands.", "The calculation leaves out spin–orbit coupling, which is strong on Ru, and can change or remove the moments, and with them the order and any gap.", "r²SCAN can choose the wrong magnetic order, or give one to a crystal that really has none."], "caution": "Some of these results are doubtful; see the notes after them.", "values": {"formation_energy_eV_per_atom": -1.721, "energy_above_hull_meV_per_atom": 60, "cohesive_energy_eV_per_atom": 5.17, "band_gap_eV": 0.6, "gap_is_direct": false, "least_direct_gap_eV": 0.62, "density_g_per_cm3": 4.76, "volume_Å3_per_atom": 12.87, "magnetic_order": "antiferromagnetic", "kind_of_order_is_decided_in_this_method": true, "net_moment_μB_per_formula_unit": 0.0, "dimensions_of_bonding": 3, "is_polar": false, "nearest_neighbours_Å": {"Ru–O": 1.9, "Ca–O": 2.26}, "neighbours": {"Ca": "7 O (1 at 2.26, 3 at 2.44 and 3 at 2.71 Å)", "Ru": "6 O (2 at 1.90, 2 at 1.95 and 2 at 1.96 Å) [RuO₆ octahedron, angles 80 to 110°]", "O1": "4 Ca at 2.26 Å", "O2": "2 Ru at 1.95 Å (100° apart) and 2 Ca at 2.71 Å", "O3": "2 Ru at 1.90 and 1.96 Å (123° apart) and 1 Ca at 2.44 Å"}, "shortest_distances_of_other_pairs_Å": {"Ru–Ru": 2.99, "Ca–Ru": 3.49, "Ca–Ca": 3.69}, "lowest_mixture_of_other_formulas": [{"formula": "CaRu2O6", "space_group": "Pnma", "share_of_atoms": 0.621, "formation_energy_eV_per_atom": -1.658, "structure_is_by_analogy": true}, {"formula": "Ca2Ru2O7", "space_group": "Ima2", "share_of_atoms": 0.379, "formation_energy_eV_per_atom": -1.983, "structure_is_by_analogy": true}], "energy_above_that_mixture_meV_per_atom": 60}, "structure": {"cell": {"a": 9.072}, "sites": [["Ca", "8c", 0.1437, 0.1437, 0.1437], ["Ru", "12e", 0.165, 0.5, 0], ["O", "2a", 0, 0, 0], ["O", "12d", 0.3622, 0, 0], ["O", "24f", 0.0095, 0.2846, 0.3288]], "relaxed_in": "r²SCAN", "before_relaxation": {"source": "a calculated one from the Alexandria database", "space_group": "I23", "cell": {"a": 9.149}, "sites": [["Ca", "8c", 0.1436, 0.1436, 0.1436], ["Ru", "12e", 0.1673, 0.5, 0], ["O", "2a", 0, 0, 0], ["O", "12d", 0.3672, 0, 0], ["O", "24f", 0.0136, 0.2857, 0.3248]]}}, "notes_on_the_results": {"notes": ["Through its 7 O, Ca shares edges with 3 Ca and 3 Ru, and corners with 6 Ru. Through its 6 O, Ru shares edges with 2 Ca and 1 Ru, and corners with 4 Ca and 4 Ru (Ru–O–Ru 123°).", "In its magnetic order, a distortion shifts atoms by up to 0.02 Å, which is averaged out in the structure that is given. Before that averaging, Ru has 6 O at 1.89 to 1.97 Å.", "Without a U, the gap in r²SCAN of a compound with moments on an open d shell can be several times too narrow."]}, "run_times": {"relaxation_and_ground_state": ["The learned potential PET-MAD, first guess at the structure, which DFT may not use (29 atoms): 10 s on 4 vCPUs (AMD EPYC).", "r²SCAN single point, 2 runs (29 atoms): 20 s (3×3×3 k-mesh, spin-polarised) and 20 s (5×5×5 k-mesh, light settings) on 4 vCPUs.", "r²SCAN single point, 19 runs (spin-polarised): from 12 s (29 atoms, 5×5×5 k-mesh, light settings) to 92 s (58 atoms, 64 k-points, light settings) on 16 vCPUs (AMD EPYC), summing to 12 min.", "r²SCAN relaxation, 5 runs (spin-polarised): from 40 s (29 atoms, 5×5×5 k-mesh, 7 steps) to 2.3 min (58 atoms, 128 k-points, 3 steps) on 16 vCPUs (AMD EPYC), summing to 7.1 min.", "r²SCAN single point with band energies, 3 runs (58 atoms, 54 k-points, spin-polarised): from 1.8 min (bands at 26 k-points) to 2.8 min (bands at 53 k-points) on 16 vCPUs (AMD EPYC), summing to 6.4 min.", "Together these used 6.9 vCPU-hours."]}}